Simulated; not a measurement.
{"formula": "In2TeO6", "space_group": "P321", "property": "surface energy and band edges", "of": {"face": "(0 0 0 1)", "terminations": ["3 O, with 3 O at 0.08 Å and In3Te2 at 1.13 Å beneath it as cut", "3 O, with In3Te at 1.06 Å beneath it as cut"]}, "method": {"name": "r²SCAN on a slab", "program": "dft"}, "notes": ["The cut breaks 13.1 In–O (2.11 to 2.20 Å) bonds per nm², for the two new faces together.", "The slab's two sides differ, so its energy and stress are their means, and any pair of numbers is in the order of the terminations.", "The slab is bare and stoichiometric. A learned potential (PET-OMat) chose its cut.", "The values leave out spin–orbit coupling.", "The remaining notes are on the crystal's structure and ground state.", "The gap of an oxide of Zn, Cd, In or tetravalent Sn in r²SCAN is often half the real one."], "caution": "Some of these results are doubtful; see the notes after them.", "structure": {"cell": {"a": 8.923, "c": 4.845}, "sites": [["In", "3e", 0.3698, 0, 0], ["In", "3f", 0.7065, 0, 0.5], ["Te", "1a", 0, 0, 0], ["Te", "2d", "1/3", "2/3", 0.4913], ["O", "6g", 0.0864, 0.2059, 0.2194], ["O", "6g", 0.1285, 0.5887, 0.2677], ["O", "6g", 0.2206, 0.46, 0.7148]], "relaxed_in": "r²SCAN", "starting_structure": "a calculated one from the Materials Project", "slab": {"atoms": 135, "thickness_A": 24.2, "surface_cell": {"a": 8.92, "b": 8.92, "gamma": 120.0}}}, "values": {"mean_surface_energy_J_per_m2": null, "ionisation_energy_eV": null, "electron_affinity_eV": null}, "ground_state": {"method": "r²SCAN", "program": "dft", "energy_above_hull_meV_per_atom": 0, "magnetic_order": "none"}, "notes_on_the_results": {"notes": ["As cut, the slab has an electric field inside, from a polar cut or from charge that passes between its sides, and it wasn't relaxed. Another termination of this face needn't have one. Such a field tilts a slab's levels, and makes its energy depend on its thickness. So its figures are unreliable, and none is given as a value.", "The remaining notes are on the crystal's structure and ground state.", "An estimate puts this formula's other structure higher. It rests on a stored DFT result in the DFT code's r²SCAN+rVV10, shifted by a fit to the scale of the DFT code's r²SCAN. Only the shift depends on a structure that a learned potential relaxed."], "on_the_method": {"known_error": "None applies, since it gives no value."}}, "run_times": {"this_property": ["The learned potential PET-OMat, first guess at the structure, which DFT may not use (27 atoms): 11 s on 4 vCPUs (AMD EPYC).", "The learned potential PET-OMat, screening and relaxations of candidate slabs, 6 runs: from 1.8 min (at most 128 atoms, 1 face) to 7.3 min (at most 200 atoms, 5 faces) on 16 vCPUs, summing to 25 min.", "r²SCAN single point, 11 runs: from 17 s (81 atoms, 3 k-points, cell with vacuum) to 12 min (162 atoms, 36 k-points, cell with vacuum) on 16 vCPUs (AMD EPYC), summing to 22 min.", "r²SCAN single point, 4 runs (27 atoms): from 19 s (45 k-points) to 84 s (120 k-points) on 4 vCPUs (AMD EPYC), summing to 2.9 min.", "r²SCAN single point, 2 runs: 4 s (81 atoms, 10 k-points, cell with vacuum) and 8 s (27 atoms, 720 k-points) on one H100 GPU.", "r²SCAN single point (27 atoms, 60 k-points): 29 s on 4 vCPUs (Intel Xeon Platinum 8375C).", "r²SCAN relaxation in a fixed cell, 3 runs (8 k-points, cell with vacuum): from 31 s (54 atoms, 5 steps) to 1.7 min (135 atoms, 6 steps) on 16 vCPUs (AMD EPYC), summing to 3.2 min.", "r²SCAN single point with band energies, 2 runs (bands at 22 k-points, cell with vacuum): 1.8 min (81 atoms, 24 k-points) and 2.9 min (135 atoms, 10 k-points) on 16 vCPUs (AMD EPYC).", "r²SCAN single point with band energies (27 atoms, 36 k-points, bands at 1 k-point): 17 s on 4 vCPUs (AMD EPYC).", "HSE06 single point with band energies (27 atoms, 36 k-points, bands at 1 k-point): 87 s on 16 vCPUs (Intel Xeon).", "HSE06 single point, 2 runs (cell with vacuum): 1.9 min (81 atoms, 3 k-points) and 1.9 min (54 atoms, 8 k-points) on 16 vCPUs (AMD EPYC).", "r²SCAN relaxation in a fixed cell (81 atoms, 8 k-points, cell with vacuum, 5 steps): 51 s on 16 vCPUs (AMD EPYC).", "Together these used 17 vCPU-hours and 11 s of an H100.", "These runs were for 4 cuts of its faces together."]}}